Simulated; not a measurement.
{"formula": "KHF2", "space_group": "I4/mcm", "property": "the electronic and static permittivities, Born charges and optical vibrations at Γ", "method": {"name": "a repeat of the dielectric response, starting from the crystal as relaxed in r²SCAN", "program": "VASP 6.6.1", "run_in": "r²SCAN", "the_first_calculation_was_run_in": "r²SCAN", "as_run": ["VASP calculated the response to a field from finite fields, and the vibrations at Γ from displacements in r²SCAN, for the crystal as our DFT code relaxed it."], "by_quantity": ["birefringence: r²SCAN, of the electrons alone, at long wavelengths; in size", "refractive index: r²SCAN, of the electrons alone, at long wavelengths"], "the_first_calculation_in_general": "Perturbation theory gives the electronic permittivity and, except in most magnets, the Born charges. Where it can't take the ground state's functional, another stands in. Harmonic vibrations give the ions' part. Against measurements, r²SCAN's electronic permittivity was typically 5% off (HSE06's 2%), at worst 31% high or 66% low, and the top frequency 3%. Across 120 crystals, r²SCAN's static permittivity was typically 4% off below 20, and 21% above. Our DFT code gives the electrons' response and force constants. A repeat uses VASP. Our own scripts take slopes where runs give only forces or Berry phases, impose symmetry and sum rules, find the modes, and apply Gonze and Lee's formulas.", "caveats": ["VASP's response to a field is on a fixed k-mesh, and unlike our DFT code's has no test of its own error."]}, "notes": ["VASP calculated the response to a field from finite fields, and the vibrations at Γ from displacements in r²SCAN, for the crystal as our DFT code relaxed it.", "VASP's response to a field is on a fixed k-mesh, and unlike our DFT code's has no test of its own error. We set its finite fields up to 2.5 times as strong as those from which VASP warns of tunnelling."], "values": {"electronic_permittivity": 1.88, "static_permittivity": 5.9, "refractive_index": 1.369, "birefringence": 0.022, "lowest_optical_vibration_at_Γ_in_cm⁻¹": 99, "highest_vibration_at_Γ_without_the_longitudinal_shift_in_cm⁻¹": 1464, "highest_vibration_at_Γ_with_the_longitudinal_shift_in_cm⁻¹": 1785}, "structure": {"cell": {"a": 5.613, "c": 6.732}, "sites": [["K", "4a", 0, 0, 0.25], ["H", "4d", 0, 0.5, 0], ["F", "8h", 0.1434, 0.6434, 0]], "relaxed_in": "r²SCAN", "starting_structure": "a measured one from the Crystallography Open Database"}, "notes_on_the_results": {"notes": ["Electronic permittivity ε∞, with the ions held: 1.90 in the plane of a and b and 1.84 along c, with a mean of 1.88. Well below the gap and above the vibrations, the mean gives a refractive index of 1.369, and the birefringence is 0.022, with the lower index for a field along c.", "Born charges in e, as means over directions: K +1.16, H +0.92 (principal values +0.33, +0.39 and +2.05), F −1.04 (principal values −1.52, −0.84 and −0.76).", "Static permittivity, with the ions free and the cell held: 6.58 in the plane of a and b and 4.51 along c, with a mean of 5.89. Of the 4.02 that the ions add to the mean, 1.81 comes from the vibration at 138 cm⁻¹ (kinetic energy 68% F and 31% K), 0.87 from that at 163 cm⁻¹ (50% K and 49% F) and 0.62 from that at 188 cm⁻¹ (79% F and 19% K). The polar vibrations' mean frequency, weighted by what each adds and taken over inverse squares, is 167 cm⁻¹.", "Optical vibrations at Γ, without the longitudinal shift, in cm⁻¹: 99 (×2), 120, 138* (×2), 149, 154 (×2), 154, 163*, 188* (×2), 209, 641, 650, 1215* (×2), 1225*, 1277, 1464* (×2). Those marked * are infrared-active. The lowest one's kinetic energy is 52% K and 48% F, and the highest one's 98% H. With the field that a long polar wave brings, the highest frequency in any direction is 1785 cm⁻¹."]}, "run_times": {"this_calculation": ["VASP, r²SCAN finite-field permittivity and Born charges with their ground state (8 atoms, 4×4×4 k-mesh): 8.1 min on 16 vCPUs (AMD EPYC).", "VASP, r²SCAN forces in one displaced cell for Γ phonons, 12 runs (8 atoms, 5×5×5 k-mesh): 29 s to 2.0 min each on 16 vCPUs (AMD EPYC), summing to 12 min.", "Together these used 5.3 vCPU-hours."]}}